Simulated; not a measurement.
{"formula": "Y2CoB10", "space_group": "Pbam", "property": "Bader charges", "method": {"name": "r²SCAN, with Bader's analysis of the density", "program": "our DFT code", "known_error": "In our tests on over 100 crystals, our DFT code's and VASP's mean charges of an element differed by 0.01 e in the median, and by about 0.3 e at most, in perchlorates, where our DFT code's match a calculation with all the electrons."}, "notes": ["Sites are numbered by element in the order of the structure's list, and are given only where an element's atoms differ by 0.05 e or more.", "A Bader charge is not an oxidation state: in a salt it's usually smaller, and in an alloy it also counts how the atoms share the space.", "Our own script averages the atoms' charges, and gives any maximum of the density on a bond between two like atoms of a non-metal or metalloid to those atoms.", "Electrons between the atoms, as in an electride, count as an atom's unless the density has a maximum there."], "values": {"mean_charges_e": {"Y": 1.93, "Co": -0.02, "B": -0.38}, "charges_of_unlike_sites_e": {"B1": -0.35, "B2": -0.4, "B3": -0.41, "B4": -0.38}, "mean_basin_volumes_Å3": {"Y": 13.8, "Co": 10.9, "B": 8.8}}, "structure": {"cell": {"a": 5.533, "b": 11.05, "c": 4.138}, "sites": [["Y", "4g", 0.2001, 0.367, 0], ["Co", "2b", 0, 0, 0.5], ["B", "4h", 0.0286, 0.1857, 0.5], ["B", "4h", 0.1284, 0.5399, 0.5], ["B", "4h", 0.1595, 0.6981, 0.5], ["B", "8i", 0.1995, 0.1128, 0.2004]], "relaxed_in": "r²SCAN", "starting_structure": "a calculated one from the Alexandria database"}, "ground_state": {"method": "r²SCAN", "program": "our DFT code", "energy_above_hull_meV_per_atom": 0, "magnetic_order": "none"}, "run_times": {"this_property": ["Our DFT code, r²SCAN single point with Bader charges (26 atoms, 378 k-points): 23 s on 16 vCPUs (AMD EPYC)."]}}